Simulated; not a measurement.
{"formula": "C12H9Ag3As2N2O12", "space_group": "P-1", "property": "electric field gradients and quadrupole couplings", "method": {"name": "r²SCAN+rVV10", "program": "dft", "known_error": "In our tests on 74 crystals, 83 quadrupole couplings of various elements lay typically 10% from the measured ones, and within 25% four times in five, though small ones can be far off."}, "notes": ["The gradients are for atoms at rest. Vzz is the tensor's principal value of largest size. A coupling is the size of eQVzz/h, for the isotope's tabulated quadrupole moment Q (Stone, IAEA, INDC(NDS)-0833, 2021). A site's number counts its element's sites in the structure's order.", "Our tests had no ²H, and no ¹⁴N in a molecule. Where water or a CH₃, NH₃ or NH₄ group turns, a measured coupling is an average, and can be far smaller.", "The remaining notes are on the crystal's structure and ground state.", "r²SCAN+rVV10 puts Cu's and Ag's filled d levels too high, so such a compound's gap is typically 0.6 to 1.1 eV too narrow, and can close."], "caution": "Some of these results are doubtful; see the notes after them.", "structure": {"cell": {"a": 6.477, "b": 8.326, "c": 17.148, "alpha": 78.27, "beta": 88.13, "gamma": 79.66}, "sites": [["Ag", "2i", 0.0265, 0.2231, 0.4925], ["Ag", "2i", 0.237, 0.4895, 0.5964], ["Ag", "2i", 0.3299, 0.9179, 0.4412], ["C", "2i", 0.2151, 0.3804, 0.1711], ["C", "2i", 0.2197, 0.3958, 0.2507], ["C", "2i", 0.2156, 0.5193, 0.1078], ["C", "2i", 0.2283, 0.5499, 0.2669], ["C", "2i", 0.2228, 0.6742, 0.1268], ["C", "2i", 0.231, 0.689, 0.2051], ["C", "2i", 0.262, 0.9226, 0.7361], ["C", "2i", 0.2672, 0.0793, 0.7495], ["C", "2i", 0.2792, 0.1011, 0.8279], ["C", "2i", 0.2732, 0.7858, 0.8001], ["C", "2i", 0.2858, 0.8069, 0.8772], ["C", "2i", 0.287, 0.9652, 0.8932], ["As", "2i", 0.2303, 0.8839, 0.6315], ["As", "2i", 0.2416, 0.5851, 0.3729], ["O", "2i", 0.0013, 0.6722, 0.3996], ["O", "2i", 0.0255, 0.1187, 0.3846], ["O", "2i", 0.2075, 0.2042, 0.0837], ["O", "2i", 0.2118, 0.5117, 0.0314], ["O", "2i", 0.2328, 0.0977, 0.2098], ["O", "2i", 0.2685, 0.3821, 0.7836], ["O", "2i", 0.289, 0.286, 0.9108], ["O", "2i", 0.2956, 0.9774, 0.9689], ["O", "2i", 0.298, 0.3931, 0.4381], ["O", "2i", 0.3258, 0.0257, 0.562], ["O", "2i", 0.3699, 0.6907, 0.6316], ["O", "2i", 0.4252, 0.6984, 0.3798], ["N", "2i", 0.2185, 0.2178, 0.1548], ["N", "2i", 0.2789, 0.2658, 0.8407], ["H", "2i", 0.2145, 0.2867, 0.2973], ["H", "2i", 0.2048, 0.3955, 0.0286], ["H", "2i", 0.2249, 0.7802, 0.0783], ["H", "2i", 0.2399, 0.8095, 0.2186], ["H", "2i", 0.2619, 0.1857, 0.7009], ["H", "2i", 0.2732, 0.6621, 0.7888], ["H", "2i", 0.293, 0.7029, 0.9272], ["H", "2i", 0.2977, 0.0949, 0.9702], ["H", "2i", 0.4365, 0.3344, 0.4174]], "relaxed_in": "r²SCAN+rVV10", "starting_structure": "a measured one from the Crystallography Open Database"}, "values": {"sites": {"Ag1": {"Vzz_1e21_V_per_m2": -11.3, "asymmetry": 0.2}, "Ag2": {"Vzz_1e21_V_per_m2": -11.6, "asymmetry": 0.93}, "Ag3": {"Vzz_1e21_V_per_m2": 10.8, "asymmetry": 0.37}, "C1": {"Vzz_1e21_V_per_m2": 2.86, "asymmetry": 0.48}, "C2": {"Vzz_1e21_V_per_m2": 3.6, "asymmetry": 0.44}, "C3": {"Vzz_1e21_V_per_m2": -3.42, "asymmetry": 0.45}, "C4": {"Vzz_1e21_V_per_m2": -1.64, "asymmetry": 0.36}, "C5": {"Vzz_1e21_V_per_m2": 2.24, "asymmetry": 0.43}, "C6": {"Vzz_1e21_V_per_m2": 3.83, "asymmetry": 0.18}, "C7": {"Vzz_1e21_V_per_m2": -1.59, "asymmetry": 0.78}, "C8": {"Vzz_1e21_V_per_m2": 3.59, "asymmetry": 0.44}, "C9": {"Vzz_1e21_V_per_m2": 2.87, "asymmetry": 0.49}, "C10": {"Vzz_1e21_V_per_m2": 3.95, "asymmetry": 0.19}, "C11": {"Vzz_1e21_V_per_m2": 2.24, "asymmetry": 0.45}, "C12": {"Vzz_1e21_V_per_m2": -3.43, "asymmetry": 0.44}, "As1": {"Vzz_1e21_V_per_m2": -4.02, "asymmetry": 0.76, "Vzz_axis": "at 62° to its shortest bond (to O)", "isotope": "75As", "quadrupole_coupling_size_MHz": 30.2, "highest_NQR_line_MHz": 16.5}, "As2": {"Vzz_1e21_V_per_m2": 9.04, "asymmetry": 0.62, "Vzz_axis": "towards a neighbouring O", "isotope": "75As", "quadrupole_coupling_size_MHz": 68.0, "highest_NQR_line_MHz": 36.1}, "O1": {"Vzz_1e21_V_per_m2": 11.1, "asymmetry": 0.5, "isotope": "17O", "quadrupole_coupling_size_MHz": 6.85, "highest_NQR_line_MHz": 1.97}, "O2": {"Vzz_1e21_V_per_m2": 11.6, "asymmetry": 0.43, "isotope": "17O", "quadrupole_coupling_size_MHz": 7.16, "highest_NQR_line_MHz": 2.08}, "O3": {"Vzz_1e21_V_per_m2": -19.9, "asymmetry": 0.99, "isotope": "17O", "quadrupole_coupling_size_MHz": 12.3, "highest_NQR_line_MHz": 3.27}, "O4": {"Vzz_1e21_V_per_m2": 13.6, "asymmetry": 0.45, "isotope": "17O", "quadrupole_coupling_size_MHz": 8.45, "highest_NQR_line_MHz": 2.44}, "O5": {"Vzz_1e21_V_per_m2": -22.1, "asymmetry": 0.65, "isotope": "17O", "quadrupole_coupling_size_MHz": 13.7, "highest_NQR_line_MHz": 3.84}, "O6": {"Vzz_1e21_V_per_m2": -21.8, "asymmetry": 0.69, "isotope": "17O", "quadrupole_coupling_size_MHz": 13.5, "highest_NQR_line_MHz": 3.76}, "O7": {"Vzz_1e21_V_per_m2": -20.1, "asymmetry": 0.98, "isotope": "17O", "quadrupole_coupling_size_MHz": 12.4, "highest_NQR_line_MHz": 3.3}, "O8": {"Vzz_1e21_V_per_m2": 13.7, "asymmetry": 0.46, "isotope": "17O", "quadrupole_coupling_size_MHz": 8.46, "highest_NQR_line_MHz": 2.44}, "O9": {"Vzz_1e21_V_per_m2": -11.3, "asymmetry": 0.91, "isotope": "17O", "quadrupole_coupling_size_MHz": 7.01, "highest_NQR_line_MHz": 1.88}, "O10": {"Vzz_1e21_V_per_m2": 11.5, "asymmetry": 0.27, "isotope": "17O", "quadrupole_coupling_size_MHz": 7.1, "highest_NQR_line_MHz": 2.1}, "O11": {"Vzz_1e21_V_per_m2": 11.6, "asymmetry": 0.33, "isotope": "17O", "quadrupole_coupling_size_MHz": 7.17, "highest_NQR_line_MHz": 2.11}, "O12": {"Vzz_1e21_V_per_m2": 12.1, "asymmetry": 0.48, "isotope": "17O", "quadrupole_coupling_size_MHz": 7.46, "highest_NQR_line_MHz": 2.15}, "N1": {"Vzz_1e21_V_per_m2": -2.21, "asymmetry": 0.45, "isotope": "14N", "quadrupole_coupling_size_MHz": 1.09, "highest_NQR_line_MHz": 0.942}, "N2": {"Vzz_1e21_V_per_m2": -2.21, "asymmetry": 0.48, "isotope": "14N", "quadrupole_coupling_size_MHz": 1.09, "highest_NQR_line_MHz": 0.95}, "H1": {"Vzz_1e21_V_per_m2": 2.66, "asymmetry": 0.06, "isotope": "2H", "quadrupole_coupling_size_MHz": 0.184, "highest_NQR_line_MHz": 0.141}, "H2": {"Vzz_1e21_V_per_m2": 3.11, "asymmetry": 0.14, "isotope": "2H", "quadrupole_coupling_size_MHz": 0.215, "highest_NQR_line_MHz": 0.168}, "H3": {"Vzz_1e21_V_per_m2": 2.76, "asymmetry": 0.08, "isotope": "2H", "quadrupole_coupling_size_MHz": 0.191, "highest_NQR_line_MHz": 0.147}, "H4": {"Vzz_1e21_V_per_m2": 2.71, "asymmetry": 0.06, "isotope": "2H", "quadrupole_coupling_size_MHz": 0.187, "highest_NQR_line_MHz": 0.143}, "H5": {"Vzz_1e21_V_per_m2": 2.8, "asymmetry": 0.06, "isotope": "2H", "quadrupole_coupling_size_MHz": 0.193, "highest_NQR_line_MHz": 0.148}, "H6": {"Vzz_1e21_V_per_m2": 2.69, "asymmetry": 0.05, "isotope": "2H", "quadrupole_coupling_size_MHz": 0.186, "highest_NQR_line_MHz": 0.142}, "H7": {"Vzz_1e21_V_per_m2": 2.77, "asymmetry": 0.08, "isotope": "2H", "quadrupole_coupling_size_MHz": 0.191, "highest_NQR_line_MHz": 0.147}, "H8": {"Vzz_1e21_V_per_m2": 3.19, "asymmetry": 0.13, "isotope": "2H", "quadrupole_coupling_size_MHz": 0.22, "highest_NQR_line_MHz": 0.173}, "H9": {"Vzz_1e21_V_per_m2": 1.93, "asymmetry": 0.2, "isotope": "2H", "quadrupole_coupling_size_MHz": 0.134, "highest_NQR_line_MHz": 0.107}}}, "ground_state": {"method": "r²SCAN+rVV10", "program": "dft", "energy_above_hull_meV_per_atom": 417, "magnetic_order": "none"}, "notes_on_the_results": {"notes": ["By Löwdin's projections, As1's p orbital along the axis of Vzz holds 0.81 electrons, and the two across it 0.66 each on average; As2's p orbital along the axis of Vzz holds 0.66 electrons, and the two across it 0.72 each on average. These counts move charge from anions to cations, so they compare only between sites with like neighbours, and to about 0.03 electron. In our tests an imbalance of under 0.2 electron followed the gradient poorly.", "Where the asymmetry is near 1, Vzz's sign and axis say little."]}, "run_times": {"this_property": ["r²SCAN+rVV10 single point with electric field gradients (80 atoms, 48 k-points): 71 s on 16 vCPUs (AMD EPYC).", "r²SCAN+rVV10 single point (80 atoms, 48 k-points): 97 s on 16 vCPUs (AMD EPYC).", "Together these used 45 vCPU-minutes."]}}